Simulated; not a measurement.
{"formula": "MgMo3Se4", "space_group": "P-1", "property": "effective masses", "method": {"name": "r²SCAN without spin–orbit coupling or phonons, as the bare bands' conductivity masses, averaged over each edge's carriers at 300 K", "program": "The DFT code and BoltzTraP2 26.3.1", "known_error": "In our tests against HSE06 with spin–orbit coupling, r²SCAN's mean masses were 8% off for the electrons of 12 semiconductors and 13% off for the holes of nine, which were mostly too light."}, "notes": ["A carrier's mass is the harmonic mean over directions.", "The distance to the next band is the least at one k-point, among the states within 0.1 eV of the edge.", "Coordinates of k are in the reciprocal axes of the conventional cell.", "The remaining notes are on the crystal's structure and ground state.", "The gap in r²SCAN is typically 20 to 30% too narrow, by our tests."], "caution": "Some of these results are doubtful; see the notes after them.", "values": {"electron_mass_mₑ": 1.4, "electron_masses_by_direction_mₑ": {"at 13° from b": 0.77, "at 22° from c": 1.6, "at 25° from the normal to the bc plane": 3.9}, "electron_density_of_states_mass_mₑ": 4.0, "effective_density_of_conduction_states_at_300_K_per_cm3": 2e+20, "conduction_bottom_at": "near k = (−0.22, 0.44, 0.17)", "distance_to_the_next_conduction_band_eV": 0.03, "hole_mass_mₑ": 2.0, "hole_masses_by_direction_mₑ": {"at 12° from [01−1]": 1.4, "at 8° from [111]": 2.3, "at 23° from [10−1]": 2.8}, "hole_density_of_states_mass_mₑ": 3.7, "effective_density_of_valence_states_at_300_K_per_cm3": 1.8e+20, "valence_top_at": "near k = (0.45, −0.1, 0.25)", "distance_to_the_next_valence_band_eV": 0.12}, "structure": {"cell": {"a": 6.933, "b": 7.013, "c": 6.989, "alpha": 83.28, "beta": 91.98, "gamma": 82.85}, "sites": [["Mg", "1a", 0, 0, 0], ["Mg", "1f", 0.5, 0, 0.5], ["Mo", "2i", 0.043, 0.7526, 0.4156], ["Mo", "2i", 0.0779, 0.5317, 0.7541], ["Mo", "2i", 0.2551, 0.4176, 0.4508], ["Se", "2i", 0.1447, 0.1236, 0.2962], ["Se", "2i", 0.2168, 0.632, 0.1136], ["Se", "2i", 0.2872, 0.1921, 0.786], ["Se", "2i", 0.37, 0.6906, 0.6315]], "relaxed_in": "r²SCAN", "starting_structure": "a calculated one from the Alexandria database"}, "ground_state": {"method": "r²SCAN", "program": "dft", "energy_above_hull_meV_per_atom": 0, "magnetic_order": "none"}, "notes_on_the_results": {"notes": ["HSE06 puts the conduction bottom near k = (0.13, 0.31, 0.5), so the electrons' masses may differ from these.", "The remaining notes are on the crystal's structure and ground state.", "The crystal's relaxation began in space group P-1 with 32 atoms in the primitive cell, and ended within 0.03 Å of a smaller cell in that group."]}, "run_times": {"this_property": ["r²SCAN single point with band energies, 5 runs (16 atoms, 36 k-points): from 13 s (bands at 85 k-points) to 62 s (bands at 320 k-points) on 16 vCPUs, summing to 3.2 min.", "r²SCAN single point with band energies (16 atoms, 36 k-points, bands at 2 k-points): 31 s on 4 vCPUs (Intel Xeon).", "BoltzTraP2, band interpolation and Boltzmann transport (16 atoms, 6 bands, 603 irreducible k-points): 7 s on 4 vCPUs (AMD EPYC).", "Together these used 54 vCPU-minutes."]}}